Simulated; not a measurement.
{"material": "P-3m1 PtSe₂(0001) on I4/mcm Mo₅Si₃(110)", "family": "joints between two conductors", "design": {"substrate": "Mo5Si3", "film": "PtSe2", "fit": 1}, "method": "One abrupt interface between two stoichiometric slabs in vacuum, at 0 K, with the film strained to the substrate. Indices are on the axes of each space group's standard setting. Each crystal was relaxed beforehand in r²SCAN+rVV10 in VASP. The learned potential PET-MAD ranked its faces and endings, and with D3 chose the arrangement, and but for magnetic metals and some other magnets set the film's thinning and inner displacements and each slab's far face, which DFT holds as they are. r²SCAN+rVV10 in our DFT code (PAW, 480 eV, dipole correction) relaxed up to 6 Å on each side of the interface, and the same atoms of each slab alone, for up to three pairs of endings. The values are those of the pair with the highest work of separation less the cost of its two cuts, which is the potential's less what the bare slabs gain in DFT.", "check_against_measurements": {"summary": "The works were compared with published values for 30 pairs. The 6 pairs of solid elements, whose values rest on estimated surface energies, were 0.27 J/m² off (root mean square), but the 24 of a metal on a carbide, nitride or boride, mostly measured as liquid drops and then raised by 28% (the median by which the solid metals' calculated surface energies exceed their liquids' measured surface tensions), were 1.3 J/m² too high on average, and their differences hardly beat predicting none (1.15 against 1.26 J/m²). The work functions of 41 faces, nearly all of elements, were 0.31 eV off, and 0.11 eV too low on average. Works between other compounds, and the distance, are unchecked. About a fifth of the library was added after this comparison: most of its magnets, ordered alloys and semimetals, every crystal of over 24 atoms, and those with Pr, Nd or a noble gas.", "properties": {"work of separation": {"bar": "missed, with an error in a change of 1.18 J/m², against a bar of 0.45 and 1.44 for predicting no change", "least_change_taken_as_resolved": "1.45 J/m²"}, "contact potential": {"bar": "missed, with an error in a change of 0.41 eV, against a bar of 0.30 and 0.82 for predicting no change", "least_change_taken_as_resolved": "0.45 eV"}}}, "warnings": ["Nothing tests how far the two crystals would react in time, or whether this interface could be grown. Other faces, endings or oxygen contents can give very different values."], "caution": "Some of these results are doubtful; see the notes after them.", "substrate": {"formula": "Mo5Si3", "space_group": "I4/mcm", "lattice_lengths_A": [9.634, 9.634, 4.892], "face": "(110)", "cells_in_the_ending": 1, "outer_planes_before_relaxing": "Mo₂Si, Mo₂ at 1.0 Å, Mo₂Si₂ at 2.4 Å", "on_the_relaxed_bare_face": "each element's outermost atom lies at a depth of 0.0 Å for Si and 0.2 Å for Mo", "bare_work_function_eV": 4.56}, "film": {"formula": "PtSe2", "space_group": "P-3m1", "lattice_lengths_A": [3.73, 3.73, 5.346], "face": "(0001)", "cells_in_the_ending": 1, "outer_planes_before_relaxing": "Se, Pt at 1.3 Å, Se at 2.6 Å", "on_the_relaxed_bare_face": "each element's outermost atom lies at a depth of 0.0 Å for Se and 1.3 Å for Pt", "note": "The lattice lengths are the unstrained crystal's, and the bare levels the strained film's.", "bare_work_function_eV": 4.94}, "fit": "11 cells of PtSe₂(0001) on 4 of Mo₅Si₃(110), with [5-4-10] along [001], in 133.3 Å² and 227 atoms; the film is strained by +3.2% and −2.5% in the plane and −0.2% along its normal", "values": {"work_of_separation_J_per_m2": 1.63, "shortest_distance_across_A": 2.42, "contact_potential_eV": 0.39}, "standard_errors": {"contact_potential_eV": 0.14}, "definitions": {"work_of_separation_J_per_m2": "The energy to part the interface into two relaxed slabs, with the film still strained.", "shortest_distance_across_A": "The shortest distance between an atom of the substrate and one of the film.", "contact_potential_eV": "The film's work function less the substrate's, on the bare faces that join.", "standard_errors": "Rough allowances for tied endings, a field in a slab, charge in r²SCAN's bands or a semimetal's gap on the k-mesh. They aren't statistical, and leave out the method's own error."}, "search": ["the learned potential PET-MAD, with D3's dispersion, relaxed 32 placings of 3 pairs of endings, and has a work of separation of 1.79 J/m² for this one", "Mo₅Si₃ ends, before relaxing and in one cell of its face, in Mo₂Si, Mo₂ at 1.0 Å, Mo₂Si₂ at 2.4 Å", "PtSe₂ ends, before relaxing and in one cell of its face, in Se, Pt at 1.3 Å, Se at 2.6 Å"], "other_endings": ["in the same DFT with Mo₅Si₃ ending in Si, Mo₂Si at 1.0 Å, Mo₂ at 2.0 Å (the cut goes through a plane of Si₂, and leaves it partly filled, with Si), which ranks 0.72 J/m² behind: contact potential +0.05 eV and work of separation 1.00 J/m², with a bare work function of 4.89 eV for Mo₅Si₃ and Se–Si nearest across (its joined cell's furthest atom, of Se, moved 0.78 Å)", "in the same DFT with Mo₅Si₃ ending in Si₂, Mo₂Si at 1.0 Å, Mo₂ at 2.0 Å, which ranks 0.94 J/m² behind: contact potential +0.06 eV and work of separation 0.67 J/m², with a bare work function of 4.89 eV for Mo₅Si₃ and Se–Si nearest across (its joined cell's furthest atom, of Se, moved 0.63 Å)"], "bonding": "shortest distance across 2.42 Å (Se–Si, the film's atom first); contacts within 1.17 times their covalent radii and 0.7 Å of both atoms' shortest: Se–Si 1.5 per nm² at 2.42–2.45 Å, Se–Mo 13.5 per nm² at 2.50–2.92 Å", "structure": {"cell_A": [[-9.784, 0.0, 0.0], [0.0, -13.624, 0.0], [0.0, 0.0, 40.96]], "symbols": "Si Si Mo Mo Si Mo Mo Mo Mo Si Si Mo Mo Si Mo Mo Si Si Mo Mo Si Mo Mo Mo Mo Si Si Mo Mo Si Mo Mo Si Si Mo Mo Si Mo Mo Mo Mo Si Si Mo Mo Si Mo Mo Si Si Mo Mo Si Mo Mo Mo Mo Si Si Mo Mo Si Mo Mo Si Si Mo Mo Si Mo Mo Mo Mo Si Si Mo Mo Si Mo Mo Si Si Mo Mo Si Mo Mo Mo Mo Si Si Mo Mo Si Mo Mo Si Si Mo Mo Si Mo Mo Mo Mo Si Si Mo Mo Si Mo Mo Si Si Mo Mo Si Mo Mo Mo Mo Si Si Mo Mo Si Mo Mo Se Pt Se Se Pt Se Se Pt Se Se Pt Se Se Pt Se Se Pt Se Se Pt Se Se Pt Se Se Pt Se Se Pt Se Se Pt Se Se Pt Se Se Pt Se Se Pt Se Se Pt Se Se Pt Se Se Pt Se Se Pt Se Se Pt Se Se Pt Se Se Pt Se Se Pt Se Se Pt Se Se Pt Se Se Pt Se Se Pt Se Se Pt Se Se Pt Se Se Pt Se Se Pt Se Se Pt Se Se Pt Se Se Pt Se", "substrate_atoms": 128, "positions_from_the_learned_potential_A": [[-1.23, -13.62, 6.62], [-3.67, -13.62, 6.63], [-4.89, -2.06, 7.65], [-4.89, -4.75, 7.65], [-2.44, -3.4, 7.64], [-2.45, -5.78, 8.63], [-2.45, -1.03, 8.63], [-3.67, -3.41, 10.03], [-6.12, -3.4, 10.03], [-4.89, -1.11, 10.01], [-4.9, -5.7, 10.01], [-2.44, -1.0, 11.38], [-2.45, -5.81, 11.38], [-2.45, -3.41, 12.29], [-4.89, -4.76, 12.41], [-4.89, -2.05, 12.41], [-3.67, 0.0, 13.41], [-1.22, 0.0, 13.41], [-2.44, -2.04, 14.39], [-2.44, -4.77, 14.4], [-4.93, -3.41, 14.51], [-4.89, -5.81, 15.46], [-4.9, -1.0, 15.47], [-6.09, -3.41, 16.86], [-3.66, -3.41, 16.73], [-2.46, -1.13, 16.76], [-2.46, -5.71, 16.79], [-4.88, -1.03, 18.18], [-4.85, -5.76, 18.24], [-4.71, -3.39, 19.09], [-2.38, -4.62, 19.05], [-2.44, -1.99, 19.09], [-8.56, -6.81, 6.62], [-1.23, -6.81, 6.63], [-2.45, -8.87, 7.65], [-2.44, -11.56, 7.65], [-9.78, -10.22, 7.64], [-0.0, -12.59, 8.63], [-9.78, -7.85, 8.63], [-1.22, -10.22, 10.03], [-3.67, -10.22, 10.03], [-2.44, -7.92, 10.01], [-2.45, -12.52, 10.01], [-9.78, -7.81, 11.38], [-9.78, -12.62, 11.38], [-9.78, -10.22, 12.29], [-2.45, -11.58, 12.41], [-2.45, -8.86, 12.41], [-1.22, -6.81, 13.41], [-8.56, -6.81, 13.41], [-9.78, -8.85, 14.41], [-9.78, -11.58, 14.4], [-2.45, -10.22, 14.49], [-2.44, -12.62, 15.46], [-2.45, -7.82, 15.47], [-3.67, -10.22, 16.75], [-1.23, -10.2, 16.74], [-9.76, -7.9, 16.81], [-9.78, -12.5, 16.77], [-2.47, -7.87, 18.12], [-2.42, -12.61, 18.11], [-2.47, -10.25, 19.05], [-0.1, -11.55, 19.06], [-0.18, -8.88, 19.12], [-6.12, -13.62, 6.62], [-8.57, -13.62, 6.63], [-0.0, -2.06, 7.65], [-9.78, -4.75, 7.65], [-7.34, -3.4, 7.64], [-7.34, -5.78, 8.63], [-7.34, -1.03, 8.63], [-8.56, -3.41, 10.03], [-1.23, -3.4, 10.03], [-9.78, -1.11, 10.01], [-0.0, -5.7, 10.01], [-7.34, -1.0, 11.38], [-7.34, -5.81, 11.38], [-7.34, -3.41, 12.29], [-0.0, -4.76, 12.41], [-9.78, -2.05, 12.41], [-8.56, 0.0, 13.41], [-6.12, 0.0, 13.41], [-7.33, -2.05, 14.43], [-7.33, -4.77, 14.44], [-9.75, -3.41, 14.5], [-9.78, -5.81, 15.46], [-9.78, -1.01, 15.47], [-1.21, -3.42, 16.73], [-8.55, -3.42, 16.81], [-7.32, -1.12, 16.85], [-7.3, -5.71, 16.87], [-0.02, -1.01, 18.12], [-0.01, -5.76, 18.19], [-0.04, -3.38, 19.08], [-7.32, -4.72, 19.2], [-7.45, -2.08, 19.19], [-3.67, -6.81, 6.62], [-6.12, -6.81, 6.63], [-7.34, -8.87, 7.65], [-7.34, -11.56, 7.65], [-4.89, -10.22, 7.64], [-4.89, -12.59, 8.63], [-4.89, -7.85, 8.63], [-6.12, -10.22, 10.03], [-8.57, -10.22, 10.03], [-7.34, -7.92, 10.01], [-7.34, -12.52, 10.01], [-4.89, -7.81, 11.38], [-4.89, -12.62, 11.38], [-4.89, -10.22, 12.29], [-7.34, -11.58, 12.41], [-7.34, -8.86, 12.41], [-6.12, -6.81, 13.41], [-3.67, -6.81, 13.41], [-4.9, -8.86, 14.42], [-4.9, -11.58, 14.41], [-7.34, -10.22, 14.52], [-7.35, -12.64, 15.46], [-7.33, -7.8, 15.47], [-8.56, -10.2, 16.79], [-6.13, -10.23, 16.79], [-4.92, -7.9, 16.83], [-4.93, -12.52, 16.79], [-7.33, -7.89, 18.19], [-7.42, -12.57, 18.17], [-7.34, -10.24, 19.14], [-4.79, -11.56, 19.1], [-4.86, -8.9, 19.12], [-4.72, -1.76, 34.34], [-4.16, -13.3, 33.04], [-6.27, -0.07, 31.76], [-4.89, -1.66, 29.07], [-4.32, -13.2, 27.77], [-6.42, -13.6, 26.47], [-5.01, -1.66, 24.1], [-4.5, -13.25, 22.82], [-6.16, -13.58, 20.18], [-7.39, -4.24, 34.34], [-6.83, -2.15, 33.04], [-8.94, -2.55, 31.76], [-7.56, -4.14, 29.07], [-6.99, -2.05, 27.77], [-9.09, -2.45, 26.47], [-7.59, -4.28, 23.82], [-7.1, -1.94, 22.85], [-9.13, -2.27, 21.46], [-1.17, -3.0, 34.34], [-0.6, -0.92, 33.04], [-2.71, -1.31, 31.76], [-1.33, -2.9, 29.07], [-0.77, -0.82, 27.77], [-2.87, -1.21, 26.47], [-1.48, -2.67, 24.14], [-0.87, -0.7, 22.77], [-2.95, -1.17, 21.42], [-6.5, -7.95, 34.34], [-5.94, -5.87, 33.04], [-8.05, -6.26, 31.76], [-6.67, -7.85, 29.07], [-6.1, -5.77, 27.77], [-8.2, -6.17, 26.47], [-6.71, -7.64, 23.62], [-6.22, -5.64, 22.25], [-8.52, -6.81, 20.21], [-0.28, -6.72, 34.34], [-9.5, -4.63, 33.04], [-1.82, -5.03, 31.76], [-0.44, -6.61, 29.07], [-9.66, -4.53, 27.77], [-1.98, -4.93, 26.47], [-0.47, -6.52, 23.8], [-9.69, -4.43, 22.67], [-2.03, -4.75, 21.48], [-3.83, -5.48, 34.34], [-3.27, -3.39, 33.04], [-5.38, -3.79, 31.76], [-4.0, -5.37, 29.07], [-3.43, -3.29, 27.77], [-5.53, -3.69, 26.47], [-4.12, -5.36, 23.88], [-3.53, -3.21, 22.79], [-5.82, -3.43, 21.24], [-5.61, -11.67, 34.34], [-5.05, -9.59, 33.04], [-7.16, -9.98, 31.76], [-5.78, -11.57, 29.07], [-5.21, -9.49, 27.77], [-7.31, -9.88, 26.47], [-5.91, -11.69, 24.07], [-5.33, -9.45, 22.62], [-7.44, -9.98, 21.53], [-9.17, -10.43, 34.34], [-8.61, -8.35, 33.04], [-0.93, -8.74, 31.76], [-9.34, -10.33, 29.07], [-8.77, -8.25, 27.77], [-1.09, -8.65, 26.47], [-9.57, -10.11, 24.07], [-8.91, -8.19, 22.55], [-1.28, -8.64, 21.39], [-2.95, -9.19, 34.34], [-2.38, -7.11, 33.04], [-4.49, -7.5, 31.76], [-3.11, -9.09, 29.07], [-2.54, -7.01, 27.77], [-4.65, -7.41, 26.47], [-3.3, -8.94, 23.89], [-2.69, -6.89, 22.54], [-4.66, -6.88, 20.62], [-8.28, -0.52, 34.34], [-7.72, -12.06, 33.04], [-0.04, -12.46, 31.76], [-8.45, -0.42, 29.07], [-7.88, -11.96, 27.77], [-0.2, -12.36, 26.47], [-8.53, -0.37, 24.08], [-7.99, -11.96, 22.86], [-0.26, -12.26, 21.45], [-2.06, -12.91, 34.34], [-1.49, -10.82, 33.04], [-3.6, -11.22, 31.76], [-2.22, -12.8, 29.07], [-1.66, -10.72, 27.77], [-3.76, -11.12, 26.47], [-2.3, -12.7, 24.08], [-1.81, -10.66, 22.73], [-3.99, -11.2, 21.5]], "relaxed_positions_A": [[-1.23, -13.62, 6.62], [-3.67, -13.62, 6.63], [-4.89, -2.06, 7.65], [-4.89, -4.75, 7.65], [-2.44, -3.4, 7.64], [-2.45, -5.78, 8.63], [-2.45, -1.03, 8.63], [-3.67, -3.41, 10.03], [-6.12, -3.4, 10.03], [-4.89, -1.11, 10.01], [-4.9, -5.7, 10.01], [-2.44, -1.0, 11.38], [-2.45, -5.81, 11.38], [-2.45, -3.41, 12.29], [-4.89, -4.76, 12.41], [-4.89, -2.05, 12.41], [-3.67, 0.0, 13.41], [-1.22, 0.0, 13.41], [-2.45, -2.04, 14.4], [-2.45, -4.78, 14.42], [-4.93, -3.41, 14.53], [-4.89, -5.81, 15.49], [-4.9, -1.01, 15.47], [-6.09, -3.41, 16.86], [-3.67, -3.41, 16.74], [-2.46, -1.14, 16.78], [-2.44, -5.69, 16.81], [-4.91, -1.03, 18.18], [-4.85, -5.77, 18.26], [-4.76, -3.38, 19.13], [-2.41, -4.58, 19.05], [-2.46, -2.04, 19.08], [-8.56, -6.81, 6.62], [-1.23, -6.81, 6.63], [-2.45, -8.87, 7.65], [-2.44, -11.56, 7.65], [-9.78, -10.22, 7.64], [-0.0, -12.59, 8.63], [-9.78, -7.85, 8.63], [-1.22, -10.22, 10.03], [-3.67, -10.22, 10.03], [-2.44, -7.92, 10.01], [-2.45, -12.52, 10.01], [-9.78, -7.81, 11.38], [-9.78, -12.62, 11.38], [-9.78, -10.22, 12.29], [-2.45, -11.58, 12.41], [-2.45, -8.86, 12.41], [-1.22, -6.81, 13.41], [-8.56, -6.81, 13.41], [-9.79, -8.85, 14.42], [-9.78, -11.58, 14.41], [-2.46, -10.22, 14.51], [-2.45, -12.62, 15.49], [-2.45, -7.82, 15.5], [-3.68, -10.21, 16.77], [-1.23, -10.2, 16.75], [-9.76, -7.91, 16.81], [-9.78, -12.48, 16.8], [-2.46, -7.85, 18.1], [-2.45, -12.61, 18.11], [-2.47, -10.24, 19.08], [-0.08, -11.49, 19.08], [-0.11, -8.9, 19.09], [-6.12, -13.62, 6.62], [-8.57, -13.62, 6.63], [-0.0, -2.06, 7.65], [-9.78, -4.75, 7.65], [-7.34, -3.4, 7.64], [-7.34, -5.78, 8.63], [-7.34, -1.03, 8.63], [-8.56, -3.41, 10.03], [-1.23, -3.4, 10.03], [-9.78, -1.11, 10.01], [-0.0, -5.7, 10.01], [-7.34, -1.0, 11.38], [-7.34, -5.81, 11.38], [-7.34, -3.41, 12.29], [0.0, -4.76, 12.41], [-9.78, -2.05, 12.41], [-8.56, 0.0, 13.41], [-6.12, 0.0, 13.41], [-7.34, -2.04, 14.43], [-7.33, -4.77, 14.45], [-9.76, -3.41, 14.52], [-9.78, -5.81, 15.48], [-9.78, -1.01, 15.5], [-1.2, -3.41, 16.75], [-8.55, -3.43, 16.81], [-7.34, -1.13, 16.84], [-7.28, -5.73, 16.85], [0.01, -1.02, 18.12], [-0.01, -5.76, 18.19], [-0.03, -3.37, 19.13], [-7.4, -4.68, 19.14], [-7.43, -2.06, 19.2], [-3.67, -6.81, 6.62], [-6.12, -6.81, 6.63], [-7.34, -8.87, 7.65], [-7.34, -11.56, 7.65], [-4.89, -10.22, 7.64], [-4.89, -12.59, 8.63], [-4.89, -7.85, 8.63], [-6.12, -10.22, 10.03], [-8.57, -10.22, 10.03], [-7.34, -7.92, 10.01], [-7.34, -12.52, 10.01], [-4.89, -7.81, 11.38], [-4.89, -12.62, 11.38], [-4.89, -10.22, 12.29], [-7.34, -11.58, 12.41], [-7.34, -8.86, 12.41], [-6.12, -6.81, 13.41], [-3.67, -6.81, 13.41], [-4.89, -8.85, 14.44], [-4.9, -11.59, 14.41], [-7.34, -10.22, 14.52], [-7.35, -12.63, 15.48], [-7.33, -7.82, 15.46], [-8.55, -10.2, 16.78], [-6.13, -10.24, 16.79], [-4.95, -7.91, 16.86], [-4.9, -12.52, 16.79], [-7.35, -7.89, 18.2], [-7.4, -12.57, 18.18], [-7.36, -10.23, 19.18], [-4.85, -11.55, 19.08], [-4.88, -8.94, 19.15], [-4.73, -1.74, 34.41], [-4.16, -13.28, 33.1], [-6.27, -0.05, 31.82], [-4.89, -1.64, 29.14], [-4.33, -13.18, 27.84], [-6.43, -13.58, 26.54], [-5.02, -1.69, 24.08], [-4.5, -13.23, 22.84], [-6.13, -13.59, 20.2], [-7.4, -4.22, 34.41], [-6.83, -2.14, 33.1], [-8.94, -2.53, 31.82], [-7.56, -4.12, 29.14], [-7.0, -2.04, 27.84], [-9.1, -2.44, 26.54], [-7.61, -4.25, 23.93], [-7.14, -1.96, 22.94], [-9.17, -2.22, 21.53], [-1.17, -2.98, 34.41], [-0.61, -0.9, 33.1], [-2.72, -1.29, 31.82], [-1.34, -2.88, 29.14], [-0.77, -0.8, 27.84], [-2.87, -1.2, 26.54], [-1.47, -2.68, 24.2], [-0.9, -0.68, 22.86], [-2.94, -1.16, 21.46], [-6.51, -7.94, 34.41], [-5.94, -5.85, 33.1], [-8.05, -6.25, 31.82], [-6.67, -7.83, 29.14], [-6.11, -5.75, 27.84], [-8.21, -6.15, 26.54], [-6.69, -7.69, 23.78], [-6.25, -5.69, 22.42], [-8.5, -6.81, 20.22], [-0.28, -6.7, 34.41], [-9.5, -4.61, 33.1], [-1.83, -5.01, 31.82], [-0.45, -6.59, 29.14], [-9.66, -4.51, 27.84], [-1.98, -4.91, 26.54], [-0.49, -6.51, 23.88], [-9.7, -4.4, 22.77], [-2.0, -4.75, 21.51], [-3.84, -5.46, 34.41], [-3.28, -3.38, 33.1], [-5.38, -3.77, 31.82], [-4.0, -5.36, 29.14], [-3.44, -3.28, 27.84], [-5.54, -3.67, 26.54], [-4.15, -5.34, 23.85], [-3.49, -3.24, 22.81], [-6.06, -3.49, 21.17], [-5.62, -11.65, 34.41], [-5.05, -9.57, 33.1], [-7.16, -9.96, 31.82], [-5.78, -11.55, 29.14], [-5.22, -9.47, 27.84], [-7.32, -9.87, 26.54], [-5.9, -11.68, 24.13], [-5.33, -9.47, 22.73], [-7.43, -9.96, 21.61], [-9.17, -10.41, 34.41], [-8.61, -8.33, 33.1], [-0.94, -8.72, 31.82], [-9.34, -10.31, 29.14], [-8.77, -8.23, 27.84], [-1.09, -8.63, 26.54], [-9.57, -10.16, 24.14], [-8.87, -8.2, 22.71], [-1.19, -8.64, 21.43], [-2.95, -9.17, 34.41], [-2.39, -7.09, 33.1], [-4.49, -7.49, 31.82], [-3.11, -9.07, 29.14], [-2.55, -6.99, 27.84], [-4.65, -7.39, 26.54], [-3.28, -8.93, 23.92], [-2.66, -6.9, 22.57], [-4.65, -6.9, 20.69], [-8.29, -0.51, 34.41], [-7.72, -12.05, 33.1], [-0.05, -12.44, 31.82], [-8.45, -0.4, 29.14], [-7.88, -11.95, 27.84], [-0.2, -12.34, 26.54], [-8.55, -0.35, 24.16], [-7.98, -11.96, 22.93], [-0.24, -12.26, 21.49], [-2.06, -12.89, 34.41], [-1.5, -10.81, 33.1], [-3.6, -11.2, 31.82], [-2.22, -12.79, 29.14], [-1.66, -10.71, 27.84], [-3.76, -11.1, 26.54], [-2.36, -12.7, 24.1], [-1.8, -10.67, 22.76], [-4.0, -11.18, 21.5]], "largest_force_eV_per_A": 0.074}, "notes_on_the_results": {"warnings": ["PtSe₂ has few states at its Fermi level, which its faces, strain or doping can therefore move, and it's calculated without spin–orbit coupling. On this k-mesh its slab shows a gap of 0.28 eV, within which that level is unsure, and the standard errors allow half of it.", "The joined cell has rearranged, moving an atom of Se in PtSe₂ by 1.2 Å, and another search could end elsewhere.", "The crystals have begun to react or mix, and the values include that. These atoms have lost at least half of their shortest bonds to their own crystal, and are bonded to the other: 2 Se of PtSe₂ (from Pt to Mo).", "The calculated cell of PtSe₂ differs in shape from its measured one by over 5%, so the fit and the strains may not be the real crystal's."]}, "run_times": ["structure search with the learned potential PET-MAD and D3 (227 atoms): 465 s on 16 vCPUs (AMD EPYC).", "r²SCAN+rVV10 relaxation of a slab in our DFT code, 7 runs (99 to 227 atoms): 148 to 1,522 s each on 16 vCPUs (AMD EPYC, Intel Xeon).", "r²SCAN+rVV10 single point of a slab in our DFT code, 3 runs (227 atoms): 639 to 1,030 s each on 60 vCPUs (Intel Xeon).", "r²SCAN+rVV10 single point of a slab in our DFT code, 4 runs (99 to 128 atoms): 222 to 523 s each on 16 vCPUs (Intel Xeon)."]}